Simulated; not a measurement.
{"series": "A molecule breaks one of a surface atom's bonds (the proton's relay: none; the surface: Si(100)-(2×1), with one F on each dimer atom; the site: 1; the bond: to *SiF (a dimer bond); the atom's end groups: F; the atom's bonds to the solid: 3; the reacting element: Sn)", "what_changes": "the etchant", "about": "These values are gathered from the members' own records, and the series may have further members that aren't given here. A pair of members is compared in the methods that have both. The methods disagree on it if two put it in opposite orders, each by more than any stated margin, and it's otherwise too close to tell if one is within that margin. Signs are counted likewise. A percentage is null where the mean size is within the margin. Agreement between methods doesn't show that they're right.", "quantities": [{"quantity": "the reaction energy, in eV", "methods_and_checks": [{"for": ["F₂"], "about": "Plane-wave PAW DFT on slabs in VASP 6.6.1, with no zero-point terms. A learned potential proposed the structures, r²SCAN+rVV10 converged them, and any other method is a single point on those. Where 17 saddles from the same search were set against experiments, mostly for small molecules on silicon and metals, r²SCAN+rVV10's energy from the gas was off by 0.38 eV on average (70% of their mean size), and too low in 16. Against seven measured activation energies of eliminations from silanes, halodisilanes and germanes in the gas, r²SCAN+rVV10 with zero-point terms was off by 0.18 eV on average (8%), and missed our mark on the changes between like reactions (0.28 eV off, or about 100% of their mean size). On those molecules ωB97M-V (7%) and CCSD(T) (5%) met our marks. The highest step of one atom's removal didn't predict the measured activation energies of eight whole etches of Si and SiO₂, and missed our mark. Three of those, all by halogens or their atoms, had a stage for which no path to a stable product was found, and the other five were off by 0.8 eV on average (about 80%). These checks, and any counts of repeated searches, are from calculations in our DFT code, another code. The quickest 26 of 28 steps that were searched afresh in both codes had the same sort of outcome, though in one a search found only a part of the path. Their r²SCAN+rVV10 barriers and other energies differed by a mean 0.018 eV (under 2%), and by at most 0.05 eV but for two reaction energies (0.13 and 0.28 eV), whose searches probably found different products. The other 2 weren't compared. RPBE has no dispersion term, so can put a state that dispersion binds, as it does a large adsorbed molecule, far too high. The methods' agreement is therefore also counted without it."}, {"for": ["HF"], "about": "Plane-wave PAW DFT on slabs in VASP 6.6.1, with no zero-point terms. A learned potential proposed the structures, r²SCAN+rVV10 converged them, and any other method is a single point on those. Where 17 saddles from the same search were set against experiments, mostly for small molecules on silicon and metals, r²SCAN+rVV10's energy from the gas was off by 0.38 eV on average (70% of their mean size), and too low in 16. Against seven measured activation energies of eliminations from silanes, halodisilanes and germanes in the gas, r²SCAN+rVV10 with zero-point terms was off by 0.18 eV on average (8%), and missed our mark on the changes between like reactions (0.28 eV off, or about 100% of their mean size). On those molecules ωB97M-V (7%) and CCSD(T) (5%) met our marks. The highest step of one atom's removal didn't predict the measured activation energies of eight whole etches of Si and SiO₂, and missed our mark. Three of those, all by halogens or their atoms, had a stage for which no path to a stable product was found, and the other five were off by 0.8 eV on average (about 80%). These checks, and any counts of repeated searches, are from calculations in our DFT code, another code. The quickest 26 of 28 steps that were searched afresh in both codes had the same sort of outcome, though in one a search found only a part of the path. Their r²SCAN+rVV10 barriers and other energies differed by a mean 0.018 eV (under 2%), and by at most 0.05 eV but for two reaction energies (0.13 and 0.28 eV), whose searches probably found different products. The other 2 weren't compared. RPBE has no dispersion term, so can put a state that dispersion binds, as it does a large adsorbed molecule, far too high. The methods' agreement is therefore also counted without it. A value “on a cluster” is a hybrid's on the slab, corrected to the named method on a cluster that is cut from it, and so isn't independent of that hybrid's."}], "members": [{"member": "F₂", "note": "Its own record lists a doubt. A search for the etchant's first reaction there has a record of its own.", "r²SCAN+rVV10": -7.66, "HSE06-D3(BJ)": -7.32, "rev-vdW-DF2": -7.19, "RPBE": -6.46}, {"member": "HF", "note": "It's to the lowest product found. The path's own is -0.68 eV in r²SCAN+rVV10. ", "r²SCAN+rVV10": -0.75, "HSE06-D3(BJ)": -0.45, "rev-vdW-DF2": -0.6, "RPBE": -0.03}], "agreement": {"margin": 0.03, "all methods but RPBE": {"on_each_member's_sign": {"agree": 2, "disagree": 0}, "on_each_pair's_order": {"agree": 1, "disagree": 0}}, "all methods": {"on_each_member's_sign": {"agree": 1, "disagree": 0, "too_close_to_tell": 1}, "on_each_pair's_order": {"agree": 1, "disagree": 0}}, "HSE06-D3(BJ) against r²SCAN+rVV10": {"on_each_member's_sign": {"agree": 2, "disagree": 0}, "on_each_pair's_order": {"agree": 1, "disagree": 0}, "mean_difference": 0.32, "mean_absolute_difference_as_percent_of_the_mean_size": 7.6, "mean_absolute_difference_in_changes_between_members_as_percent_of_their_mean_size": 0.6}, "rev-vdW-DF2 against r²SCAN+rVV10": {"on_each_member's_sign": {"agree": 2, "disagree": 0}, "on_each_pair's_order": {"agree": 1, "disagree": 0}, "mean_difference": 0.31, "mean_absolute_difference_as_percent_of_the_mean_size": 7.4, "mean_absolute_difference_in_changes_between_members_as_percent_of_their_mean_size": 4.6}, "RPBE against r²SCAN+rVV10": {"on_each_member's_sign": {"agree": 1, "disagree": 0, "too_close_to_tell": 1}, "on_each_pair's_order": {"agree": 1, "disagree": 0}, "mean_difference": 0.96, "mean_absolute_difference_as_percent_of_the_mean_size": 22.8, "mean_absolute_difference_in_changes_between_members_as_percent_of_their_mean_size": 6.9}}}]}